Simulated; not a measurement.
{"formula": "Al2Te3", "space_group": "P2_1/c", "property": "effective masses", "method": {"name": "r²SCAN+rVV10 without spin–orbit coupling or phonons, as the bare bands' conductivity masses, averaged over each edge's carriers at 300 K", "program": "The DFT code and BoltzTraP2 26.3.1", "known_error": "In our tests against HSE06 with spin–orbit coupling, r²SCAN's mean masses were 8% off for the electrons of 12 semiconductors and 13% off for the holes of nine, which were mostly too light."}, "notes": ["The layers lie in the ab plane.", "A carrier's mass is the harmonic mean over directions.", "The distance to the next band is the least at one k-point, among the states within 0.1 eV of the edge.", "Spin–orbit coupling on its heavy atoms can change the masses markedly.", "Coordinates of k are in the reciprocal axes of the conventional cell.", "The remaining notes are on the crystal's structure and ground state.", "The gap in r²SCAN+rVV10 is typically 20 to 30% too narrow, by our tests.", "With spin–orbit coupling a gap in r²SCAN+rVV10 is usually too narrow, so it needn't be nearer the real one than the gap without."], "caution": "Some of these results are doubtful; see the notes after them.", "values": {"electron_mass_mₑ": 0.84, "electron_masses_by_direction_mₑ": {"at 2° from a": 0.43, "along b": 1.2, "at 2° from the normal to the ab plane": 2.5}, "electron_mass_within_layers_mₑ": 0.63, "electron_density_of_states_mass_mₑ": 2.8, "effective_density_of_conduction_states_at_300_K_per_cm3": 1.2e+20, "conduction_bottom_at": "near k = (0.33, 0, 0.22)", "distance_to_the_next_conduction_band_eV": 0.0, "hole_mass_mₑ": 1.6, "hole_masses_by_direction_mₑ": {"at 4° from a": 0.6, "along b": 6.7, "at 4° from the normal to the ab plane": 8.7}, "hole_mass_within_layers_mₑ": 1.1, "hole_density_of_states_mass_mₑ": 3.0, "effective_density_of_valence_states_at_300_K_per_cm3": 1.3e+20, "valence_top_at": "Γ", "distance_to_the_next_valence_band_eV": 0.0}, "structure": {"cell": {"a": 7.205, "b": 12.895, "c": 14.312, "beta": 89.93}, "sites": [["Al", "4e", 0.0695, 0.0698, 0.316], ["Al", "4e", 0.0811, 0.7487, 0.8108], ["Al", "4e", 0.4206, 0.0907, 0.6959], ["Al", "4e", 0.4299, 0.0926, 0.1762], ["Te", "4e", 0.0737, 0.076, 0.129], ["Te", "4e", 0.0805, 0.7415, 0.1329], ["Te", "4e", 0.0942, 0.0926, 0.6061], ["Te", "4e", 0.4101, 0.7419, 0.8973], ["Te", "4e", 0.4162, 0.0784, 0.874], ["Te", "4e", 0.4257, 0.0854, 0.363]], "relaxed_in": "r²SCAN+rVV10", "starting_structure": "a calculated one from the Materials Project"}, "ground_state": {"method": "r²SCAN+rVV10", "program": "dft", "energy_above_hull_meV_per_atom": 0, "magnetic_order": "none"}, "notes_on_the_results": {"notes": ["HSE06 puts the conduction bottom at zone-boundary point k = (0.5, 0.5, 0), so the electrons' masses may differ from these.", "The remaining notes are on the crystal's structure and ground state.", "The ground state's band edges weren't searched for again with spin–orbit coupling, so its gap with that may be too wide."]}, "run_times": {"this_property": ["r²SCAN+rVV10 single point with band energies, 7 runs (40 atoms, 8 k-points): from 18 s (bands at 2 k-points) to 3.7 min (bands at 320 k-points) on 16 vCPUs (AMD EPYC), summing to 14 min.", "BoltzTraP2, band interpolation and Boltzmann transport (40 atoms, 14 bands, 652 irreducible k-points): 15 s on 4 vCPUs (Intel Xeon).", "Together these used 3.7 vCPU-hours."]}}